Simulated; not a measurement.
{"material": "KNb₀.₂₅Sb₀.₇₅O₃/CaSnO₃ on LaGa₀.₇₅Lu₀.₂₅O₃(001)", "family": "junctions of perovskite oxides", "design": {"substrate": "LaGa0.75Lu0.25O3", "face": "001", "first": "KNb0.25Sb0.75O3", "second": "CaSnO3"}, "junction": "KNb₀.₂₅Sb₀.₇₅O₃/CaSnO₃ on LaGa₀.₇₅Lu₀.₂₅O₃(001)", "structure": "perovskite", "substrate": "LaGa₀.₇₅Lu₀.₂₅O₃", "face": "(001)", "method": {"program": "dft", "version": "0.2.0 for most permittivities and relaxations of superlattices", "settings": "PAW at 520 eV. Each layer is relaxed in r²SCAN as a strained bulk crystal. Its band edges are those of a dielectric-dependent hybrid, which is PBE0 with its share of exact exchange set once to the inverse of the layer's electronic permittivity in r²SCAN. r²SCAN adds the shifts from a finer k-mesh and from spin–orbit coupling. The potentials at the atoms of an r²SCAN superlattice line up the two layers, whose middles are held while the interfaces relax, and the barriers are the mean of its two interfaces'."}, "check_against_measurements": {"summary": "The barrier for holes was compared with five measured junctions (Schafranek et al., 2011; Treske et al., 2015; Baniecki et al., 2017; Kim et al., 2019; Hoffmann et al., 2026), which are too few for a verdict. Two of the five are photoemission values that their authors think 0.3 and 0.4 eV too small, and two more junctions were left out since laboratories disagree. Its mean error was 0.58 eV in a value, more than the measured values' mean size of 0.34 eV, and 0.43 eV in a change between two junctions, which beats predicting no change (0.73 eV) only through one of the five. Two barriers calculated as 1.1 eV were measured as 0.16 and 0.30 eV, and one calculated as −0.54 eV as 0.15 eV. HSE06, which hadn't been chosen beforehand, did better on the same five, with 0.37 eV in a value and 0.16 eV in a change. The barrier for electrons did worse than predicting no change, with a mean error of 1.2 eV on six junctions, whose values were derived from valence offsets and gaps, or from tunnelling fits that their authors call underestimates (Kim et al., 2017 and 2019; Cho et al., 2021). Alloys and the gaps are unchecked.", "properties": {"barrier for holes": {"bar": "missed, with too few cases, an error in a change of 0.43 eV, against a bar of 0.35 and 0.73 for predicting no change, and an error in a value of 0.58 eV, against a bar of 0.17", "least_change_taken_as_resolved": "0.75 eV"}}, "failed": {"barrier for electrons": "an error in a change of 0.83 eV, against a bar of 0.13 and 0.27 for predicting no change"}}, "warnings": "An alloy is one small ordered cell, the interfaces are undoped, and the atoms don't vibrate. Whether a layer could be grown, or would relax its strain, separate or take another structure, is untested. Each bulk layer keeps a centre of inversion, so a ferroelectric is calculated unpolarised. The superlattice's free planes can polarise. In five junctions with a titanate, barring their moves in the plane changed the r²SCAN line-up by up to 0.05 eV. Relaxed in the DFT code's r²SCAN, eleven alloys' lattice constants lay from 0.1% below to 0.8% above the interpolated ones, so an alloy's strains can be out by that much. Two B cations in equal amounts are in rock-salt order, whose gap may be far from a random alloy's. The layers share an AO plane at one interface and a BO₂ plane at the other, and the barriers are the mean of the two. Those planes leave no charge even where the cations' valences differ, so any electron gas is left out.", "definitions": "The barrier for electrons is the second layer's conduction edge less the first's, and that for holes is the first's valence edge less the second's. Of the four methods, the last is the result, and the only one that the check against measurements speaks of. The substrate only sets the lattice in the plane. Strain is positive under tension, against a lattice that in an alloy is interpolated linearly between calculated ones.", "barriers_from_the_first_layer_into_the_second_eV": {"r²SCAN": {"electrons": 1.268, "holes": 0.296}, "HSE06": {"electrons": 1.278, "holes": 0.213}, "dielectric-dependent hybrid": {"electrons": 1.333, "holes": 0.366}, "that hybrid with spin–orbit coupling": {"electrons": 1.328, "holes": 0.366}}, "calculated_alignment": "straddling (type I)", "layers": [{"material": "KNb₀.₂₅Sb₀.₇₅O₃", "is_an_ordered_model_of_an_alloy": true, "strains_along_the_cell_vectors_in_the_plane_percent": [-0.14, -0.14], "principal_strains_in_the_plane_percent": [-0.14, -0.14], "strain_along_the_growth_percent": -0.07, "mean_bonds_A": {"Nb–O": 1.987, "Sb–O": 1.983}, "mean_B_O_B_angles_degrees": {"in the plane": 180.0, "across the plane": 180.0}, "electronic_permittivity_r2scan": 4.32, "share_of_exact_exchange": 0.231, "orbitals_of_the_edges_r2scan": {"valence": {"O 2p": 1.0}, "conduction": {"O 2s": 0.187, "O 2p": 0.265, "Nb 5s": 0.024, "Nb 4d": 0.01, "Sb 5s": 0.494, "K 4s": 0.012}}, "gap_eV": {"r²SCAN": 1.688, "HSE06": 2.674, "dielectric-dependent hybrid": 3.228, "that hybrid with spin–orbit coupling": 3.236}, "structure_before_relaxing_A": {"symbols": ["O", "O", "O", "O", "O", "O", "O", "O", "O", "O", "O", "O", "Nb", "Sb", "Sb", "Sb", "K", "K", "K", "K"], "cell": [[5.61, 0.0, 0.0], [0.0, 5.61, 0.0], [0.0, 0.0, 7.951796]], "positions": [[1.26225, 1.54275, -0.198796], [4.06725, 1.26225, 0.198796], [1.54275, 4.34775, -0.198796], [4.34775, 4.06725, 0.198796], [0.280498, 0.0, 1.987949], [2.524502, 2.805, 1.987949], [1.26225, 1.54275, 4.174694], [4.06725, 1.26225, 3.777102], [1.54275, 4.34775, 4.174694], [4.34775, 4.06725, 3.777102], [-0.280498, 0.0, 5.963847], [3.085498, 2.805, 5.963847], [0.0, 0.0, 0.0], [2.805, 2.805, 0.0], [0.0, 0.0, 3.975898], [2.805, 2.805, 3.975898], [2.805, 0.0, 1.987949], [0.0, 2.805, 1.987949], [2.805, 0.0, 5.963847], [0.0, 2.805, 5.963847]]}, "structure_after_relaxing_A": {"symbols": ["O", "O", "O", "O", "O", "O", "O", "O", "O", "O", "O", "O", "Nb", "Sb", "Sb", "Sb", "K", "K", "K", "K"], "cell": [[5.61, 0.0, 0.0], [0.0, 5.61, 0.0], [7e-06, -2e-06, 7.939829]], "positions": [[1.403713, 1.403663, 7.939803], [4.206329, 1.403701, 2.9e-05], [1.403678, 4.206297, 7.939799], [4.206294, 4.206335, 2.5e-05], [4.1e-05, -8e-06, 1.990019], [2.804942, 2.805002, 1.989473], [1.403231, 1.403541, 3.96995], [4.206457, 1.403222, 3.969867], [1.40355, 4.206775, 3.969961], [4.206776, 4.206457, 3.969878], [5.609967, 6e-06, 5.94981], [2.805065, 2.804996, 5.950355], [-0.0, -0.0, -0.0], [2.805, 2.805, -0.0], [4e-06, -1e-06, 3.969914], [2.805004, 2.804999, 3.969914], [2.805003, -3e-06, 1.992497], [-1.3e-05, 2.804998, 1.992496], [2.805004, 1e-06, 5.947332], [2e-05, 2.804999, 5.947333]]}}, {"material": "CaSnO₃", "is_an_ordered_model_of_an_alloy": false, "strains_along_the_cell_vectors_in_the_plane_percent": [0.3, 0.3], "principal_strains_in_the_plane_percent": [0.3, 0.3], "strain_along_the_growth_percent": -0.31, "mean_bonds_A": {"Sn–O": 2.065}, "mean_B_O_B_angles_degrees": {"in the plane": 147.6, "across the plane": 145.4}, "electronic_permittivity_r2scan": 3.94, "share_of_exact_exchange": 0.254, "orbitals_of_the_edges_r2scan": {"valence": {"O 2p": 0.99, "Ca 3p": 0.005}, "conduction": {"O 2s": 0.244, "O 2p": 0.226, "Sn 5s": 0.385, "Ca 3s": 0.007, "Ca 4s": 0.138}}, "gap_eV": {"r²SCAN": 3.252, "HSE06": 4.165, "dielectric-dependent hybrid": 4.927, "that hybrid with spin–orbit coupling": 4.93}, "structure_before_relaxing_A": {"symbols": ["O", "O", "O", "O", "O", "O", "O", "O", "O", "O", "O", "O", "Sn", "Sn", "Sn", "Sn", "Ca", "Ca", "Ca", "Ca"], "cell": [[5.61, 0.0, 0.0], [0.0, 5.61, 0.0], [0.0, 0.0, 7.894611]], "positions": [[1.26225, 1.54275, -0.197383], [4.06725, 1.26225, 0.197383], [1.54275, 4.34775, -0.197383], [4.34775, 4.06725, 0.197383], [0.280475, 0.0, 1.973653], [2.524525, 2.805, 1.973653], [1.26225, 1.54275, 4.144688], [4.06725, 1.26225, 3.749923], [1.54275, 4.34775, 4.144688], [4.34775, 4.06725, 3.749923], [-0.280475, 0.0, 5.920958], [3.085475, 2.805, 5.920958], [0.0, 0.0, 0.0], [2.805, 2.805, 0.0], [0.0, 0.0, 3.947306], [2.805, 2.805, 3.947306], [2.805, 0.0, 1.973653], [0.0, 2.805, 1.973653], [2.805, 0.0, 5.920958], [0.0, 2.805, 5.920958]]}, "structure_after_relaxing_A": {"symbols": ["O", "O", "O", "O", "O", "O", "O", "O", "O", "O", "O", "O", "Sn", "Sn", "Sn", "Sn", "Ca", "Ca", "Ca", "Ca"], "cell": [[5.61, 0.0, 0.0], [0.0, 5.61, 0.0], [0.0, 0.0, 7.884663]], "positions": [[1.121686, 1.674251, 7.461675], [3.926686, 1.130749, 0.422988], [1.683314, 4.479251, 7.461675], [4.488314, 3.935749, 0.422988], [0.576297, 0.210403, 1.971166], [2.228703, 3.015403, 1.971166], [1.121686, 1.674251, 4.365319], [3.926686, 1.130749, 3.519344], [1.683314, 4.479251, 4.365319], [4.488314, 3.935749, 3.519344], [5.033703, -0.210403, 5.913497], [3.381297, 2.594597, 5.913497], [0.0, 0.0, -0.0], [2.805, 2.805, -0.0], [0.0, 0.0, 3.942331], [2.805, 2.805, 3.942331], [2.86775, -0.270517, 1.971166], [-0.06275, 2.534483, 1.971166], [2.74225, 0.270517, 5.913497], [0.06275, 3.075517, 5.913497]]}}], "superlattice": {"thicknesses_A": {"CaSnO₃": 21.7, "KNb₀.₂₅Sb₀.₇₅O₃": 25.8}, "atoms_held": [1, 3, 6, 8, 11, 14, 17, 20, 23, 26, 29, 31, 34, 36, 39, 42, 45, 48, 51, 53, 56, 59, 63, 66, 70, 73, 76, 79, 82, 85, 89, 92, 95, 98, 102, 105, 108, 111, 115, 118], "structure_before_relaxing_A": {"symbols": ["O", "O", "O", "O", "O", "O", "O", "O", "O", "O", "O", "O", "O", "O", "O", "O", "O", "O", "O", "O", "O", "O", "O", "O", "O", "O", "O", "O", "O", "O", "O", "O", "O", "Sn", "Sn", "Sn", "Sn", "Sn", "Sn", "Sn", "Sn", "Sn", "Sn", "Sn", "Ca", "Ca", "Ca", "Ca", "Ca", "Ca", "Ca", "Ca", "Ca", "Ca", "Ca", "O", "O", "O", "O", "O", "O", "O", "O", "O", "O", "O", "O", "O", "O", "O", "O", "O", "O", "O", "O", "O", "O", "O", "O", "O", "O", "O", "O", "O", "O", "O", "O", "O", "O", "O", "O", "O", "O", "O", "Nb", "Nb", "Nb", "Sb", "Sb", "Sb", "Sb", "Sb", "Sb", "Sb", "Sb", "Sb", "Sb", "K", "K", "K", "K", "K", "K", "K", "K", "K", "K", "K", "K", "K"], "cell": [[5.61, 0.0, 0.0], [0.0, 5.61, 0.0], [2.3e-05, -6e-06, 47.487268]], "positions": [[1.121709, 1.674245, 47.06428], [1.121686, 1.674251, 7.461675], [1.121686, 1.674251, 15.346338], [3.926686, 1.130749, 8.307651], [3.926686, 1.130749, 16.192314], [1.683337, 4.479244, 47.06428], [1.683314, 4.479251, 7.461675], [1.683314, 4.479251, 15.346338], [4.488314, 3.935749, 8.307651], [4.488314, 3.935749, 16.192314], [0.576297, 0.210403, 1.971166], [0.576297, 0.210403, 9.855829], [0.576297, 0.210403, 17.740492], [2.228703, 3.015403, 1.971166], [2.228703, 3.015403, 9.855829], [2.228703, 3.015403, 17.740492], [1.121686, 1.674251, 4.365319], [1.121686, 1.674251, 12.249982], [1.121686, 1.674251, 20.134645], [3.926686, 1.130749, 3.519344], [3.926686, 1.130749, 11.404007], [3.926686, 1.130749, 19.28867], [1.683314, 4.479251, 4.365319], [1.683314, 4.479251, 12.249982], [1.683314, 4.479251, 20.134645], [4.488314, 3.935749, 3.519344], [4.488314, 3.935749, 11.404007], [4.488314, 3.935749, 19.28867], [5.033703, 5.399597, 5.913497], [5.033703, 5.399597, 13.79816], [3.381297, 2.594597, 5.913497], [3.381297, 2.594597, 13.79816], [3.381297, 2.594597, 21.682823], [0.0, 0.0, 0.0], [5.61, 0.0, 7.884663], [5.61, 0.0, 15.769326], [2.805, 2.805, 7.884663], [2.805, 2.805, 15.769326], [5.61, 0.0, 3.942331], [5.61, 0.0, 11.826994], [5.61, 0.0, 19.711657], [2.805, 2.805, 3.942331], [2.805, 2.805, 11.826994], [2.805, 2.805, 19.711657], [2.86775, 5.339483, 1.971166], [2.86775, 5.339483, 9.855829], [2.86775, 5.339483, 17.740492], [5.54725, 2.534483, 1.971166], [5.54725, 2.534483, 9.855829], [5.54725, 2.534483, 17.740492], [2.74225, 0.270517, 5.913497], [2.74225, 0.270517, 13.79816], [0.06275, 3.075517, 5.913497], [0.06275, 3.075517, 13.79816], [0.06275, 3.075517, 21.682823], [1.403708, 1.403665, 23.667755], [1.403715, 1.403663, 31.607584], [1.403722, 1.403661, 39.547413], [4.206331, 1.403701, 23.66781], [4.206338, 1.403699, 31.607639], [4.206345, 1.403697, 39.547468], [4.206329, 1.403701, 2.9e-05], [1.403673, 4.206299, 23.667751], [1.40368, 4.206297, 31.60758], [1.403687, 4.206295, 39.547409], [4.206296, 4.206335, 23.667806], [4.206303, 4.206333, 31.607635], [4.20631, 4.206331, 39.547464], [4.206294, 4.206335, 2.5e-05], [4.3e-05, 5.609992, 25.6578], [5e-05, 5.60999, 33.597629], [5.7e-05, 5.609988, 41.537458], [2.804944, 2.805002, 25.657254], [2.804951, 2.805, 33.597083], [2.804958, 2.804998, 41.536912], [1.403233, 1.403541, 27.637731], [1.40324, 1.403539, 35.57756], [1.403247, 1.403537, 43.517389], [4.206459, 1.403222, 27.637648], [4.206466, 1.40322, 35.577477], [4.206473, 1.403218, 43.517306], [1.403552, 4.206775, 27.637742], [1.403559, 4.206773, 35.577571], [1.403566, 4.206771, 43.5174], [4.206778, 4.206457, 27.637659], [4.206785, 4.206455, 35.577488], [4.206792, 4.206453, 43.517317], [5.609962, 8e-06, 21.677762], [5.609969, 6e-06, 29.617591], [5.609976, 4e-06, 37.55742], [5.609983, 2e-06, 45.497249], [2.805067, 2.804996, 29.618136], [2.805074, 2.804994, 37.557965], [2.805081, 2.804992, 45.497794], [5.610002, -0.0, 23.667781], [5.610009, -2e-06, 31.60761], [5.610016, -4e-06, 39.547439], [2.805002, 2.805, 23.667781], [2.805009, 2.804998, 31.60761], [2.805016, 2.804996, 39.547439], [2.805, 2.805, 0.0], [5.610006, -1e-06, 27.637695], [5.610013, -3e-06, 35.577524], [5.61002, -5e-06, 43.517353], [2.805006, 2.804999, 27.637695], [2.805013, 2.804997, 35.577524], [2.80502, 2.804995, 43.517353], [2.805005, -3e-06, 25.660278], [2.805012, 5.609995, 33.600107], [2.805019, 5.609993, 41.539936], [5.609989, 2.804998, 25.660277], [5.609996, 2.804996, 33.600106], [5.610003, 2.804994, 41.539935], [2.804999, 3e-06, 21.675284], [2.805006, 1e-06, 29.615113], [2.805013, -1e-06, 37.554942], [2.80502, -3e-06, 45.494771], [2.2e-05, 2.804999, 29.615114], [2.9e-05, 2.804997, 37.554943], [3.6e-05, 2.804995, 45.494772]]}, "structure_after_relaxing_A": {"symbols": ["O", "O", "O", "O", "O", "O", "O", "O", "O", "O", "O", "O", "O", "O", "O", "O", "O", "O", "O", "O", "O", "O", "O", "O", "O", "O", "O", "O", "O", "O", "O", "O", "O", "Sn", "Sn", "Sn", "Sn", "Sn", "Sn", "Sn", "Sn", "Sn", "Sn", "Sn", "Ca", "Ca", "Ca", "Ca", "Ca", "Ca", "Ca", "Ca", "Ca", "Ca", "Ca", "O", "O", "O", "O", "O", "O", "O", "O", "O", "O", "O", "O", "O", "O", "O", "O", "O", "O", "O", "O", "O", "O", "O", "O", "O", "O", "O", "O", "O", "O", "O", "O", "O", "O", "O", "O", "O", "O", "O", "Nb", "Nb", "Nb", "Sb", "Sb", "Sb", "Sb", "Sb", "Sb", "Sb", "Sb", "Sb", "Sb", "K", "K", "K", "K", "K", "K", "K", "K", "K", "K", "K", "K", "K"], "cell": [[5.61, 0.0, 0.0], [0.0, 5.61, 0.0], [2.3e-05, -6e-06, 47.487268]], "positions": [[1.171254, 1.694297, 47.396297], [1.121686, 1.674251, 7.461675], [1.12179, 1.668915, 15.320354], [3.926686, 1.130749, 8.307651], [3.910359, 1.122491, 16.183701], [1.689557, 4.447346, 47.393565], [1.683314, 4.479251, 7.461675], [1.676147, 4.479419, 15.348213], [4.488314, 3.935749, 8.307651], [4.47942, 3.943063, 16.214697], [0.463346, 0.165397, 1.984914], [0.576297, 0.210403, 9.855829], [0.550062, 0.22836, 17.722638], [2.333936, 2.958961, 1.968266], [2.228703, 3.015403, 9.855829], [2.235676, 2.989026, 17.717481], [1.115057, 1.67405, 4.336913], [1.121686, 1.674251, 12.249982], [1.017914, 1.728264, 20.063577], [3.890176, 1.091617, 3.55137], [3.926686, 1.130749, 11.404007], [3.924836, 1.163944, 19.303177], [1.692005, 4.476696, 4.329527], [1.683314, 4.479251, 12.249982], [1.542117, 4.384279, 19.992987], [4.516252, 3.892555, 3.550289], [4.488314, 3.935749, 11.404007], [4.409686, 3.964716, 19.409665], [5.034136, 5.392479, 5.919894], [5.033703, 5.399597, 13.79816], [3.382657, 2.587289, 5.923654], [3.381297, 2.594597, 13.79816], [3.219192, 2.797514, 21.744235], [0.022315, -0.008201, -0.016143], [5.61, 0.0, 7.884663], [5.599721, 0.010273, 15.76193], [2.805, 2.805, 7.884663], [2.800661, 2.801587, 15.761911], [5.585878, -0.008453, 3.95474], [5.61, 0.0, 11.826994], [5.600592, 0.012685, 19.682238], [2.826099, 2.79735, 3.961251], [2.805, 2.805, 11.826994], [2.733507, 2.775683, 19.703348], [2.805506, 5.381169, 1.943199], [2.86775, 5.339483, 9.855829], [2.840883, 5.333525, 17.740795], [5.58234, 2.55573, 1.940941], [5.54725, 2.534483, 9.855829], [5.532157, 2.573257, 17.794219], [2.737957, 0.263643, 5.906708], [2.74225, 0.270517, 13.79816], [0.065655, 3.068581, 5.908515], [0.06275, 3.075517, 13.79816], [0.003312, 3.05968, 21.645909], [1.368214, 1.467025, 23.520972], [1.403715, 1.403663, 31.607584], [1.402511, 1.41019, 39.530106], [4.210326, 1.397242, 23.794877], [4.206338, 1.403699, 31.607639], [4.205865, 1.410296, 39.552882], [3.977634, 1.265586, 0.3659], [1.403261, 4.181776, 23.518214], [1.40368, 4.206297, 31.60758], [1.402533, 4.213264, 39.529815], [4.252805, 4.180097, 23.799229], [4.206303, 4.206333, 31.607635], [4.205462, 4.21357, 39.552642], [4.3556, 4.001815, 0.367445], [0.098749, 5.615541, 25.677423], [5e-05, 5.60999, 33.597629], [0.036715, 5.621215, 41.533159], [2.714527, 2.801035, 25.657713], [2.804951, 2.805, 33.597083], [2.755612, 2.818346, 41.525537], [1.414045, 1.404324, 27.684261], [1.40324, 1.403539, 35.57756], [1.404173, 1.428742, 43.554259], [4.212444, 1.405413, 27.605803], [4.206466, 1.40322, 35.577477], [4.208018, 1.428045, 43.42825], [1.412358, 4.204763, 27.681033], [1.403559, 4.206773, 35.577571], [1.411958, 4.22607, 43.557209], [4.21014, 4.207672, 27.604394], [4.206785, 4.206455, 35.577488], [4.201738, 4.224388, 43.43154], [5.392357, -0.093109, 21.77145], [5.595849, -0.000237, 29.617494], [5.609976, 4e-06, 37.55742], [5.464099, 0.01024, 45.458703], [2.834581, 2.806013, 29.622119], [2.805074, 2.804994, 37.557965], [2.968326, 2.806091, 45.50584], [5.582604, 0.035209, 23.675662], [5.610009, -2e-06, 31.60761], [5.614732, 0.006461, 39.546454], [2.82633, 2.821191, 23.676804], [2.805009, 2.804998, 31.60761], [2.803986, 2.811694, 39.544753], [2.763127, 2.809823, -1.4e-05], [5.623212, 0.001016, 27.64512], [5.610013, -3e-06, 35.577524], [5.60229, 0.019859, 43.513255], [2.807307, 2.805059, 27.646255], [2.805013, 2.804997, 35.577524], [2.81457, 2.824571, 43.504662], [2.807145, -0.002375, 25.681035], [2.805012, 5.609995, 33.600107], [2.801649, 5.623461, 41.526453], [5.621767, 2.813917, 25.690383], [5.609996, 2.804996, 33.600106], [5.611408, 2.818319, 41.525966], [2.797086, 0.076656, 21.706086], [2.812045, 4.1e-05, 29.622386], [2.805013, -1e-06, 37.554942], [2.803866, 0.055179, 45.435672], [0.002824, 2.805388, 29.622244], [2.9e-05, 2.804997, 37.554943], [0.00299, 2.857136, 45.434329]]}}, "run_times": ["r²SCAN relaxation of a strained layer in the DFT code, 4 runs (20 atoms): 56 to 100 s each on 16 vCPUs (AMD EPYC, Intel Xeon).", "r²SCAN bands and permittivity of a strained layer in the DFT code (20 atoms): 702 s on 16 vCPUs (Intel Xeon).", "r²SCAN, HSE06, dielectric-dependent hybrid and spin–orbit levels of a strained layer in the DFT code, 2 runs (20 atoms): 88 to 321 s each on 16 vCPUs (AMD EPYC, Intel Xeon).", "r²SCAN bands and permittivity of a strained layer in the DFT code (20 atoms): 89 s on 16 vCPUs (Intel Xeon).", "r²SCAN relaxation of the superlattice (120 atoms): 259 s on 16 vCPUs (Intel Xeon)."]}